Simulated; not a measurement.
{"material": "amorphous Y₀.₈Si₀.₂O₁.₆ on GaN", "family": "amorphous insulators on GaN and silicon carbide", "design": {"channel": "GaN", "host": "Y", "guest": "Si", "share": 0.2, "nitrogen": 0}, "what": "one cell of amorphous Y₀.₈Si₀.₂O₁.₆", "formula": "Y32O64Si8", "method": "Quenched from the melt with the learned potential PET-MAD, which also gave the vibrations, and relaxed with its cell in r²SCAN (our DFT code). The gap with vibrations is from one snapshot, so its difference from the gap at rest is noisy. A gap is at Γ. It passes over one filled level for every 20 anions, and up to as many empty ones that are spread over fewer than ten atoms. The optical permittivity is from r²SCAN in VASP.", "check_against_measurements": {"summary": "Barriers for holes were compared with 18 photoemission values from three groups, mostly of simple oxides on GaN. A change of insulator within one group's values was 0.63 eV off, against 1.03 eV for predicting no change, but among the metal oxides alone it was hardly better than predicting no change. Barriers for electrons failed the same check (1.6 eV off, no better than no change), and oxynitrides, the interface's own dipole and the other properties are unchecked.", "properties": {"barrier for holes": {"bar": "missed, with an error in a change of 0.63 eV, where 0.5 was allowed and predicting no change gives 1.03", "least_change_taken_as_resolved": "0.65 eV"}}, "failed": {"barrier for electrons": "an error in a change of 1.63 eV, against a bar of 0.50 and 1.60 for predicting no change"}}, "known_limit": "Against 12 measured cases on GaN and SiC, ten of this method's conduction edges were within about 0.8 eV, as often high as low. MgO's was about 3 eV too low, and that of an oxide of Al and Ti 1.5 eV too high. So a change in the barrier for electrons between insulators was no better than predicting none.", "caveats": ["By our own rule, a cell is partly crystallised if its cations' strongest Bragg peak is over half a perfect crystal's. Glassy ones have 0.15 to 0.4 of it, and some lie between.", "The hybrid's gaps of these glasses can miss those of real films by about 2 eV either way. Silica's is 9.9 eV against a measured 8.9 (Afanas'ev and Stesmans, 2000), and MgO's barriers on GaN are 2.3 eV for holes and 0.1 for electrons, against a measured 1.2 and 2.8 (Supardan and colleagues, 2019)."], "quench_ps": 13.8, "partly_crystallised": false, "density_g_cm3": 4.591, "optical_permittivity_zz": 3.505, "gap_ev": {"r2scan": 4.351, "hse06": 5.389, "dielectric_dependent_pbe0": 6.454, "dielectric_dependent_pbe0_with_vibrations": 6.348}, "cations": {"Si": {"anions_around": 4.0, "median_bond_angstrom": 1.627}, "Y": {"anions_around": 6.5, "median_bond_angstrom": 2.323}}, "largest_force_left_ev_angstrom": 0.061, "structure_from_learned_potential": {"lattice_angstrom": [[11.445, 0.0, 0.0], [0.0, 11.445, 0.0], [0.0, 0.0, 11.445]], "sites_fractional": [["Si", 0.2579, 0.9503, 0.1256], ["Y", 0.4809, 0.3255, 0.2611], ["O", 0.3508, 0.2306, 0.3579], ["Y", 0.0175, 0.9755, 0.293], ["O", 0.9889, 0.4007, 0.8999], ["O", 0.3443, 0.4626, 0.3102], ["O", 0.8848, 0.0807, 0.933], ["Y", 0.1848, 0.3259, 0.3881], ["O", 0.5286, 0.6101, 0.3358], ["Y", 0.4156, 0.7329, 0.1954], ["Si", 0.6234, 0.9796, 0.5312], ["O", 0.1867, 0.8833, 0.2308], ["Y", 0.6303, 0.528, 0.5165], ["Y", 0.5482, 0.9063, 0.0135], ["Si", 0.1089, 0.4689, 0.8637], ["Y", 0.0805, 0.7577, 0.1001], ["O", 0.6012, 0.6586, 0.6518], ["O", 0.9042, 0.2697, 0.2087], ["O", 0.3952, 0.3776, 0.0796], ["O", 0.4951, 0.1686, 0.676], ["O", 0.3929, 0.9076, 0.1281], ["Y", 0.1554, 0.9255, 0.6206], ["Y", 0.2843, 0.2256, 0.0022], ["O", 0.7927, 0.325, 0.0001], ["Y", 0.7949, 0.4272, 0.826], ["O", 0.8439, 0.1026, 0.3537], ["O", 0.1582, 0.5005, 0.4987], ["Y", 0.4291, 0.7333, 0.6488], ["Y", 0.0665, 0.2321, 0.7124], ["O", 0.793, 0.4463, 0.6019], ["O", 0.4896, 0.6499, 0.0345], ["O", 0.3124, 0.0209, 0.6443], ["O", 0.5452, 0.9058, 0.6231], ["O", 0.5904, 0.8242, 0.2088], ["Y", 0.6529, 0.1815, 0.9851], ["O", 0.8256, 0.6157, 0.8043], ["Y", 0.7561, 0.2638, 0.5436], ["Y", 0.4653, 0.0085, 0.773], ["O", 0.6996, 0.8888, 0.4509], ["O", 0.6787, 0.0208, 0.0947], ["O", 0.8434, 0.8489, 0.6936], ["O", 0.2301, 0.4324, 0.9302], ["Y", 0.9258, 0.51, 0.4886], ["Y", 0.0711, 0.9878, 0.9056], ["O", 0.4179, 0.3633, 0.7673], ["O", 0.6142, 0.2536, 0.152], ["O", 0.2268, 0.2678, 0.5728], ["Y", 0.2696, 0.7367, 0.8889], ["O", 0.9908, 0.6705, 0.5762], ["O", 0.3155, 0.6807, 0.3504], ["O", 0.5796, 0.354, 0.5969], ["O", 0.3504, 0.5998, 0.7736], ["O", 0.1458, 0.3034, 0.1082], ["Y", 0.7511, 0.3867, 0.1867], ["O", 0.042, 0.8821, 0.4617], ["Y", 0.9783, 0.2497, 0.0253], ["Y", 0.2816, 0.456, 0.6411], ["O", 0.0276, 0.5671, 0.0982], ["O", 0.6271, 0.5315, 0.9072], ["O", 0.0654, 0.1625, 0.3443], ["Y", 0.4315, 0.4863, 0.9153], ["O", 0.2468, 0.0871, 0.1186], ["O", 0.1085, 0.6104, 0.8694], ["Y", 0.8349, 0.919, 0.0409], ["O", 0.0895, 0.4635, 0.2865], ["O", 0.0244, 0.0422, 0.7127], ["O", 0.4161, 0.5518, 0.5236], ["O", 0.4703, 0.095, 0.9456], ["O", 0.9201, 0.3104, 0.4407], ["Si", 0.3986, 0.5719, 0.3844], ["Y", 0.7202, 0.6977, 0.2746], ["Y", 0.6952, 0.7571, 0.7799], ["Y", 0.2185, 0.4744, 0.1296], ["O", 0.1285, 0.1783, 0.8894], ["O", 0.5483, 0.0552, 0.4346], ["O", 0.0044, 0.9747, 0.1059], ["O", 0.7784, 0.6456, 0.4505], ["O", 0.692, 0.5716, 0.128], ["O", 0.8677, 0.5236, 0.2794], ["O", 0.118, 0.425, 0.7286], ["O", 0.2072, 0.8886, 0.0043], ["O", 0.6356, 0.2928, 0.8161], ["Y", 0.6816, 0.9928, 0.2834], ["Si", 0.6303, 0.6258, 0.0135], ["Si", 0.9969, 0.5563, 0.2346], ["Y", 0.9803, 0.7147, 0.7751], ["O", 0.8333, 0.8643, 0.2441], ["O", 0.0264, 0.688, 0.2868], ["O", 0.2573, 0.6661, 0.0786], ["O", 0.1406, 0.841, 0.7877], ["O", 0.7132, 0.0722, 0.5936], ["O", 0.667, 0.9615, 0.8506], ["Y", 0.8266, 0.0447, 0.7486], ["Si", 0.5338, 0.2974, 0.718], ["O", 0.8719, 0.2371, 0.7015], ["O", 0.6474, 0.3808, 0.3617], ["Si", 0.9326, 0.214, 0.3355], ["Y", 0.8685, 0.8071, 0.5096], ["Y", 0.1479, 0.6914, 0.4486], ["Y", 0.3828, 0.1459, 0.5233], ["O", 0.4368, 0.8272, 0.8353], ["O", 0.6854, 0.7551, 0.9817], ["O", 0.258, 0.7702, 0.5756], ["O", 0.9615, 0.8129, 0.9462]]}, "structure_after_r2scan": {"lattice_angstrom": [[11.394, -0.054, -0.278], [-0.054, 11.146, -0.216], [-0.278, -0.216, 11.672]], "sites_fractional": [["Si", 0.2604, 0.9519, 0.1186], ["Y", 0.4792, 0.3168, 0.2695], ["O", 0.338, 0.2478, 0.3711], ["Y", 0.0283, 0.9381, 0.284], ["O", 0.9926, 0.39, 0.8951], ["O", 0.3713, 0.4817, 0.2911], ["O", 0.8844, 0.0815, 0.9385], ["Y", 0.162, 0.3216, 0.3928], ["O", 0.5426, 0.6333, 0.359], ["Y", 0.4068, 0.7435, 0.1985], ["Si", 0.6127, 0.9794, 0.5171], ["O", 0.2095, 0.8757, 0.2221], ["Y", 0.6412, 0.5337, 0.5213], ["Y", 0.5448, 0.8962, 0.0032], ["Si", 0.1108, 0.4675, 0.8697], ["Y", 0.0781, 0.7422, 0.0687], ["O", 0.6046, 0.6628, 0.6593], ["O", 0.9015, 0.2588, 0.212], ["O", 0.404, 0.3707, 0.0792], ["O", 0.4901, 0.1718, 0.6549], ["O", 0.3939, 0.9063, 0.1052], ["Y", 0.1493, 0.9182, 0.6271], ["Y", 0.2871, 0.2186, 0.0025], ["O", 0.7897, 0.3297, 0.0105], ["Y", 0.7954, 0.4109, 0.8302], ["O", 0.8108, 0.1319, 0.3749], ["O", 0.1507, 0.4956, 0.5042], ["Y", 0.4301, 0.7332, 0.6495], ["Y", 0.0618, 0.2316, 0.7182], ["O", 0.8067, 0.4465, 0.5857], ["O", 0.4905, 0.6616, 0.0308], ["O", 0.3024, 0.0236, 0.6525], ["O", 0.5254, 0.9112, 0.5998], ["O", 0.5832, 0.8334, 0.2076], ["Y", 0.6448, 0.1816, 0.9925], ["O", 0.8304, 0.5976, 0.8001], ["Y", 0.7583, 0.2612, 0.5329], ["Y", 0.4698, 0.0173, 0.7657], ["O", 0.6917, 0.889, 0.4379], ["O", 0.6766, 0.0181, 0.0868], ["O", 0.8411, 0.8445, 0.6987], ["O", 0.2318, 0.4255, 0.936], ["Y", 0.9327, 0.514, 0.4849], ["Y", 0.0596, 0.9824, 0.8999], ["O", 0.4261, 0.365, 0.7642], ["O", 0.617, 0.2397, 0.1683], ["O", 0.2132, 0.2611, 0.573], ["Y", 0.2782, 0.7412, 0.8885], ["O", 0.998, 0.6817, 0.575], ["O", 0.3237, 0.694, 0.36], ["O", 0.6018, 0.3632, 0.6148], ["O", 0.3481, 0.5976, 0.7757], ["O", 0.1479, 0.3037, 0.1171], ["Y", 0.7507, 0.3875, 0.1965], ["O", 0.0464, 0.8777, 0.4612], ["Y", 0.9783, 0.2531, 0.0323], ["Y", 0.28, 0.4533, 0.6395], ["O", 0.0216, 0.5513, 0.0955], ["O", 0.6273, 0.5261, 0.9171], ["O", 0.0498, 0.1331, 0.3407], ["Y", 0.429, 0.4836, 0.9181], ["O", 0.2582, 0.0927, 0.1293], ["O", 0.1061, 0.6132, 0.8891], ["Y", 0.834, 0.9174, 0.0433], ["O", 0.1134, 0.4978, 0.2924], ["O", 0.0119, 0.0377, 0.7117], ["O", 0.4172, 0.5473, 0.5209], ["O", 0.4617, 0.1023, 0.9394], ["O", 0.9482, 0.3123, 0.4374], ["Si", 0.412, 0.5845, 0.3874], ["Y", 0.7118, 0.7154, 0.2872], ["Y", 0.7093, 0.7468, 0.7925], ["Y", 0.2313, 0.4737, 0.1359], ["O", 0.1263, 0.1725, 0.8928], ["O", 0.5396, 0.0616, 0.4232], ["O", 0.0124, 0.9515, 0.101], ["O", 0.7856, 0.6538, 0.4532], ["O", 0.6849, 0.5757, 0.1415], ["O", 0.8826, 0.5244, 0.2835], ["O", 0.1199, 0.4334, 0.7337], ["O", 0.2016, 0.8925, 0.9972], ["O", 0.6362, 0.2696, 0.8179], ["Y", 0.6722, 0.0103, 0.2745], ["Si", 0.6306, 0.6258, 0.0224], ["Si", 0.0036, 0.5667, 0.2306], ["Y", 0.9837, 0.7012, 0.7657], ["O", 0.8298, 0.8834, 0.2443], ["O", 0.0277, 0.7116, 0.2612], ["O", 0.2623, 0.6626, 0.0736], ["O", 0.1383, 0.8326, 0.7879], ["O", 0.7073, 0.0676, 0.5913], ["O", 0.6613, 0.9608, 0.8462], ["Y", 0.8139, 0.049, 0.7529], ["Si", 0.5395, 0.2961, 0.715], ["O", 0.8663, 0.2419, 0.7061], ["O", 0.6477, 0.3826, 0.3684], ["Si", 0.9263, 0.2045, 0.3379], ["Y", 0.8676, 0.821, 0.5187], ["Y", 0.1512, 0.6862, 0.4412], ["Y", 0.3648, 0.133, 0.516], ["O", 0.4376, 0.8332, 0.8284], ["O", 0.6939, 0.7531, 0.9903], ["O", 0.2549, 0.7626, 0.5794], ["O", 0.9446, 0.8087, 0.928]]}, "run_times": ["r²SCAN and HSE06 on the channel's crystal in our DFT code (4 atoms): 11 s on 16 vCPUs (Intel Xeon).", "melt, quench and vibrations of the glass with PET-MAD, 6 runs (104 atoms): 2,905 to 3,006 s each on 4 vCPUs (AMD EPYC).", "r²SCAN relaxation of the glass in our DFT code, 6 runs (104 atoms): 149 to 583 s each on 16 vCPUs (AMD EPYC, Intel Xeon).", "levels of the glass in our DFT code, once with HSE06 and twice with dielectric-dependent PBE0, 6 runs (104 atoms): 224 to 432 s each on 16 vCPUs (AMD EPYC, Intel Xeon).", "melt and quench of the insulator on the channel with PET-MAD, 10 runs (281 atoms): 1,035 to 2,093 s each on 16 vCPUs (AMD EPYC).", "r²SCAN relaxation of the stack in our DFT code, 10 runs (371 atoms): 319 to 1,442 s each on 16 vCPUs (AMD EPYC, Intel Xeon)."]}